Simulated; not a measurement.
{"formula": "CuInSn2", "space_group": "R3m", "property": "relaxed structure and formation energy", "method": {"name": "r²SCAN", "program": "dft", "known_error": "On alloys and other crystals with few anions or none in our tests, it missed measured formation enthalpies by 0.05 eV per atom and volumes by 1.5% on average. Its competing phases and elements may have used any of our builds. Put on one zero, their energies agreed within 0.13 meV per atom in nine of ten, but about one magnetic run in fifty ended in another state."}, "notes": ["A learned potential took the relaxation's first steps, and DFT finished it. No distortion of lower symmetry was looked for, except any that an order of spins or orbitals brings, so the crystal may be unstable against one.", "The values with spin–orbit coupling rest on a further run, with no atom moved. All the others leave it out.", "The hull is built from a list of measured and predicted phases of these elements, in the same method. Most of those were relaxed by a learned potential and then loosely by DFT, which in a few left the potential's cell as it was.", "In our tests the cohesive energies of 22 transition metals missed by 0.4 eV per atom on average, and a compound carries its elements' errors in proportion.", "The states at the Fermi level are averaged over about 0.1 eV.", "A label such as Sn1 counts that element's sites, in the structure's order.", "The formation energy is relative to fcc Cu, tetragonal In and grey Sn.", "Our list of phases has no other structure of this formula, so none was compared.", "r²SCAN puts grey tin, the reference for Sn, about 0.1 eV per atom too far below white tin, the metal (against the real difference in Mehl et al., arXiv:2010.07168). So a metal's formation energy can be about 0.1 eV too high for each Sn atom, as our fit to measured intermetallics also finds, with a wide scatter. That changes its energy above the hull only where elemental Sn is a competing phase."], "structure": {"cell": {"a": 4.219, "c": 18.932}, "sites": [["Cu", "3a", 0, 0, 0], ["In", "3a", 0, 0, 0.1581], ["Sn", "3a", 0, 0, 0.3856], ["Sn", "3a", 0, 0, 0.6029]], "relaxed_in": "r²SCAN", "before_relaxation": {"source": "a calculated one from the Alexandria database", "space_group": "R3m", "cell": {"a": 4.263, "c": 19.284}, "sites": [["Cu", "3a", 0, 0, 0], ["In", "3a", 0, 0, 0.1603], ["Sn", "3a", 0, 0, 0.3871], ["Sn", "3a", 0, 0, 0.6051]]}}, "values": {"formation_energy_eV_per_atom": 0.101, "energy_above_hull_meV_per_atom": 131, "cohesive_energy_eV_per_atom": 3.1, "band_gap_eV": 0.0, "states_at_fermi_level_per_eV_per_atom": 0.34, "unenhanced_sommerfeld_coefficient_mJ_per_K2_per_mol_of_atoms": 0.8, "density_g_per_cm3": 7.1, "volume_Å3_per_atom": 24.33, "magnetic_order": "none", "formation_energy_with_spin_orbit_eV_per_atom": 0.103, "band_gap_with_spin_orbit_eV": 0.0, "states_at_fermi_level_with_spin_orbit_per_eV_per_atom": 0.34, "dimensions_of_bonding": 3, "is_polar": true, "nearest_neighbours_Å": {"Cu–Sn": 2.63, "Cu–In": 2.99}, "neighbours": {"Cu": "6 Sn (3 at 2.63 and 3 at 2.72 Å) and 1 In at 2.99 Å", "In": "1 Cu at 2.99 Å and 6 Sn (3 at 3.16 and 3 at 3.22 Å)", "Sn1": "3 Cu at 2.63 Å, 3 In at 3.16 Å and 3 Sn at 3.28 Å", "Sn2": "3 Cu at 2.72 Å, 3 In at 3.22 Å and 3 Sn at 3.28 Å"}, "lowest_mixture_of_other_formulas": [{"formula": "CuIn", "space_group": "P6/mmm", "share_of_atoms": 0.5, "formation_energy_eV_per_atom": -0.061, "structure_is_from": "Alexandria"}, {"formula": "Sn", "share_of_atoms": 0.5}], "energy_above_that_mixture_meV_per_atom": 131}, "notes_on_the_results": {"notes": ["No moments survive from a start with parallel spins."]}, "run_times": {"relaxation_and_ground_state": ["The learned potential PET-MAD, first guess at the structure, which DFT may not use (4 atoms): 10 s on 4 vCPUs (AMD EPYC).", "r²SCAN single point, 3 runs (4 atoms): from 5 s (108 k-points, spin-polarised) to 9 s (338 k-points, spin-polarised, light settings) on 4 vCPUs (AMD EPYC), summing to 20 s.", "r²SCAN relaxation (4 atoms, 392 k-points, 6 steps): 10 s on 4 vCPUs (AMD EPYC).", "r²SCAN relaxation (4 atoms, 2,560 k-points, 6 steps): 17 s on 16 vCPUs (AMD EPYC).", "r²SCAN single point with band energies (4 atoms, 500 k-points, bands at 264 k-points): 13 s on 4 vCPUs (AMD EPYC).", "r²SCAN single point with density of states (4 atoms, 1,568 k-points): 17 s on 4 vCPUs (AMD EPYC).", "r²SCAN+SOC single point with density of states (4 atoms, 1,568 k-points): 26 s on 16 vCPUs (AMD EPYC).", "Together these used 16 vCPU-minutes."]}}